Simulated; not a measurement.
{"formula": "CoSn2", "space_group": "C2/m", "property": "orbital make-up of the electronic states", "method": {"name": "r²SCAN, with Löwdin's projections of the states", "program": "our DFT code", "known_error": "In our tests on 61 crystals, our DFT code and VASP agreed within 0.05 eV on a centre and 1 point on a share nine times in ten, but another choice of orbitals often changes a share by 10 to 60% of itself, and typically moves a centre by 0.1 eV, or by 0.3 for an early metal's d and 0.7 for a metal's p."}, "notes": ["Our DFT code projects the states on free atoms' orbitals, made orthogonal by Löwdin's method, and our own script averages over energy, so counts and shares are approximate.", "A shell's centre is the mean energy of the middle 80% of its filled states, over all its element's atoms, and its marks are the means around their 10% and 90% points. Its count includes its share of the bonds, so a formally empty shell has one too.", "Energies are from the Fermi level, and states are counted down to −12 eV, or −17 for Sn 5s and Sn 5p. A shell may have gaps between its marks, so its centre is a mean and needn't be a level. Weight in a distant band can pull a mark far out, and the centre too.", "Densities of states are of both spins, and are converged to about 5%, except beside narrow peaks and in dips. Those at the Fermi level are averaged over about 0.1 eV, so beside a steep edge they take in its tail.", "The rest of the states lies in shells that aren't named, such as most elements' outer s, or in no orbital, as between the atoms. Most metals' empty p shells aren't projected on, so their neighbours' counts and shares take in part of that weight.", "These states are calculated without spin–orbit coupling, which would split Sn 5p.", "The remaining notes are on the crystal's structure and ground state.", "r²SCAN puts the magnetic metals Cr, Fe and Co too low in energy beside many of their compounds, so one that has been made can seem unstable, most of all where that element is among its competing phases. r²SCAN puts grey tin, the reference for Sn, about 0.1 eV per atom too far below white tin, the metal (against the real difference in Mehl et al., arXiv:2010.07168). So a metal's formation energy can be about 0.1 eV too high for each Sn atom, as our fit to measured intermetallics also finds, with a wide scatter. That changes its energy above the hull only where elemental Sn is a competing phase."], "caution": "The crystal's structure or ground state is in some doubt; see the notes after the results.", "values": {"filled_shells": {"Co 3d": {"electrons_per_atom": 8.1, "centre_eV": -1.49, "lower_mark_eV": -3.2, "upper_mark_eV": -0.4}, "Sn 5s": {"electrons_per_atom": 1.5, "centre_eV": -7.18, "lower_mark_eV": -10.2, "upper_mark_eV": -2.7}, "Sn 5p": {"electrons_per_atom": 2.5, "centre_eV": -3.37, "lower_mark_eV": -8.2, "upper_mark_eV": -0.9}}, "states_at_the_fermi_level_per_eV_per_atom": 0.6, "mean_states_per_eV_per_atom_in_ranges_from_the_fermi_level": {"−1.5 to 0 eV": 1.18, "−0.3 to 0 eV": 0.79, "0 to 0.3 eV": 0.45, "0 to 1.5 eV": 0.48}, "shares_at_the_fermi_level_percent": {"Co 3d": 60, "Sn 5p": 30, "Sn 5s": 6, "the rest": 4}, "states_at_the_fermi_level_per_eV_per_atom_of_its_element": {"Co 3d": 1.07, "Sn 5s": 0.058, "Sn 5p": 0.27}}, "structure": {"cell": {"a": 12.57, "b": 4.038, "c": 4.934, "beta": 102.21}, "sites": [["Co", "4i", 0.2095, 0, 0.3397], ["Sn", "4i", 0.1744, 0, 0.8207], ["Sn", "4i", 0.4197, 0, 0.6909]], "relaxed_in": "r²SCAN", "starting_structure": "a calculated one from the Alexandria database"}, "ground_state": {"method": "r²SCAN", "program": "our DFT code", "energy_above_hull_meV_per_atom": 152, "magnetic_order": "none"}, "notes_on_the_results": {"notes": ["Within 1.5 eV of the Fermi level the density of states, per eV and atom and averaged over about 0.1 eV, is highest (1.64) at −0.90 eV. It stays above half of that from −2.73 to −0.18 eV, which reaches beyond those 1.5 eV. Within 1.5 eV of the Fermi level it is lowest (0.35) at +0.30 eV.", "The remaining notes are on the crystal's structure and ground state.", "Another structure of this formula, one built by analogy with a form of IrSn₂, in space group Fm-3m, lies 94 meV per atom below the crystal.", "Another structure of this formula, a measured one (COD 1524261) in space group I4/mcm, lies 38 meV per atom below the crystal."]}, "run_times": {"this_property": ["Our DFT code, r²SCAN single point with density of states (6 atoms, 648 k-points, 4,046-point k-mesh for the density of states): 63 s on 16 vCPUs (Intel Xeon)."]}}